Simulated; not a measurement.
{"formula": "K2CaInSb2", "space_group": "Ibam", "property": "relaxed structure and formation energy", "method": {"name": "r²SCAN+rVV10", "program": "dft"}, "notes": ["A learned potential took the relaxation's first steps, and DFT finished it. No distortion of lower symmetry was looked for, except any that an order of spins or orbitals brings, so the crystal may be unstable against one.", "The values with spin–orbit coupling rest on a further run, with no atom moved. All the others leave it out.", "The hull is built from a list of measured and predicted phases of these elements, in the same method. Most of those were relaxed by a learned potential and then loosely by DFT, which in a few left the potential's cell as it was.", "The states at the Fermi level are averaged over about 0.1 eV.", "The formation energy is relative to bcc K, fcc Ca, fcc In and rhombohedral Sb.", "Our list of phases has no other structure of this formula, so none was compared."], "structure": {"cell": {"a": 7.034, "b": 16.576, "c": 7.383}, "sites": [["K", "8j", 0.2338, 0.3222, 0], ["Ca", "4a", 0, 0, 0.25], ["In", "4b", 0.5, 0, 0.25], ["Sb", "8j", 0.2456, 0.607, 0]], "relaxed_in": "r²SCAN+rVV10", "before_relaxation": {"source": "a calculated one from the Alexandria database", "space_group": "Ibam", "cell": {"a": 7.132, "b": 16.871, "c": 7.456}, "sites": [["K", "8j", 0.2317, 0.3219, 0], ["Ca", "4a", 0, 0, 0.25], ["In", "4b", 0.5, 0, 0.25], ["Sb", "8j", 0.2471, 0.6065, 0]]}}, "values": {"formation_energy_eV_per_atom": -0.677, "energy_above_hull_meV_per_atom": 66, "cohesive_energy_eV_per_atom": 2.73, "band_gap_eV": 0.0, "states_at_fermi_level_per_eV_per_atom": 0.22, "unenhanced_sommerfeld_coefficient_mJ_per_K2_per_mol_of_atoms": 0.52, "density_g_per_cm3": 3.68, "volume_Å3_per_atom": 35.87, "magnetic_order": "none", "formation_energy_with_spin_orbit_eV_per_atom": -0.678, "band_gap_with_spin_orbit_eV": 0.0, "states_at_fermi_level_with_spin_orbit_per_eV_per_atom": 0.22, "dimensions_of_bonding": 3, "is_polar": false, "nearest_neighbours_Å": {"In–Sb": 3.09, "Ca–Sb": 3.12, "K–Sb": 3.57}, "neighbours": {"K": "5 Sb (2 at 3.57, 1 at 3.85 and 2 at 3.87 Å), 2 In at 3.85 Å, 2 Ca at 3.95 Å and 4 K (2 at 4.25 and 2 at 4.41 Å)", "Ca": "4 Sb at 3.12 Å, 2 In at 3.52 Å, 2 Ca at 3.69 Å and 4 K at 3.95 Å", "In": "4 Sb at 3.09 Å, 2 Ca at 3.52 Å, 2 In at 3.69 Å and 4 K at 3.85 Å", "Sb": "2 In at 3.09 Å, 2 Ca at 3.12 Å and 5 K (2 at 3.57, 1 at 3.85 and 2 at 3.87 Å)"}, "lowest_mixture_of_other_formulas": [{"formula": "KCaSb", "space_group": "Pnma", "share_of_atoms": 0.5, "formation_energy_eV_per_atom": -0.986, "structure_is_from": "our own calculations"}, {"formula": "KInSb", "space_group": "C2/m", "share_of_atoms": 0.5, "formation_energy_eV_per_atom": -0.501, "structure_is_from": "Alexandria"}], "energy_above_that_mixture_meV_per_atom": 66}, "notes_on_the_results": {"notes": ["No lower state came from starting with parallel or opposed spins.", "It has no gap, as the valence and conduction bands overlap, by at least 0.68 eV.", "With spin–orbit coupling it has no gap, as the valence and conduction bands overlap by at least 0.67 eV. Without it there is none, as they overlap by at least 0.68 eV. The two overlaps come from different k-points, so a change in them needn't all be the coupling's."], "on_the_method": {"known_error": "On compounds with a large volume per atom in our tests, it missed measured formation enthalpies by 0.06 eV per atom and volumes by 1.7% on average. Its competing phases and elements may have used any of our builds. Put on one zero, their energies agreed within 0.13 meV per atom in nine of ten, but about one magnetic run in fifty ended in another state."}}, "run_times": {"relaxation_and_ground_state": ["The learned potential PET-MAD, first guess at the structure, which DFT may not use (12 atoms): 14 s on 4 vCPUs (Intel Xeon).", "r²SCAN+rVV10 single point, 3 runs (12 atoms): from 20 s (75 k-points, light settings) to 31 s (24 k-points, spin-polarised) on 4 vCPUs (Intel Xeon), summing to 73 s.", "r²SCAN+rVV10 single point, 8 runs (light settings): from 11 s to 36 s (both of those: 24 atoms, 64 k-points, spin-polarised) on 16 vCPUs, summing to 2.6 min.", "r²SCAN+rVV10 relaxation, 2 runs (12 atoms): 6 s (96 k-points, 5 steps) and 6 s (200 k-points, 2 steps) on 16 vCPUs (AMD EPYC).", "r²SCAN+rVV10 single point with band energies, 3 runs (12 atoms, 120 k-points): from 10 s (bands at 11 k-points) to 31 s (bands at 108 k-points) on 16 vCPUs (Intel Xeon), summing to 57 s.", "r²SCAN+rVV10 single point with density of states (12 atoms, 48 k-points, 384-point k-mesh for the density of states): 28 s on 16 vCPUs (Intel Xeon).", "r²SCAN+rVV10+SOC single point with density of states (12 atoms, 48 k-points, 384-point k-mesh for the density of states): 58 s on 16 vCPUs (Intel Xeon).", "r²SCAN+rVV10+SOC single point with band energies (12 atoms, 48 k-points, bands at 10 k-points): 29 s on 16 vCPUs (Intel Xeon).", "Together these used 96 vCPU-minutes."]}}